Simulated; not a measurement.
{"formula": "Gd3WO6Cl3", "space_group": "P6_3/m", "property": "lattice thermal conductivity", "of": {"temperature_K": 600}, "method": {"name": "the phonons' Boltzmann equation with three-phonon, four-phonon and isotope scattering but none by spins, and wave-like tunnelling between branches, on forces from r²SCAN", "program": "The DFT code, phono3py 4.13 and FourPhonon 1.3, with our own scripts for the force constants", "known_error": "In our test of r²SCAN near 300 K on 7 crystals with such strongly damped phonons, it was typically a factor of 1.4 from the measured value, and mostly too low. None of those was a metal or a magnet, or held hydrogen."}, "notes": ["The crystal is taken as perfectly ordered, and any mixing of its elements on one kind of site, as in a solid solution, would usually lower the conductivity, and greatly if their masses differ widely.", "The conductivity is a mean over directions, for the perfect lattice as it is at 0 K, whether or not that survives to this temperature.", "The force constants were fitted to the forces in 54 randomly displaced supercells, with Born charges found by perturbation theory with PBEsol+U, on the crystal as relaxed in that, with a U of 6.2 eV on W.", "The forces are those of the ferromagnetic state that was calculated, at 0 K. Heat that the spins carry is left out, and so is their scattering of phonons. That scattering would lower the lattice's part, above all where the spins are disordered. In our test at 300 K, MnF₂, MnO and MnTe, and NiO and Fe₂O₃ with a U, came out at 0.7 to 1.4 times their measured conductivities, but Cr₂O₃ at 3.4 times.", "The strongest bonds set the cubic forces' share, which says little of a loosely held atom.", "The carriers' medians are weighted by the heat that each mode carries, and that of the free path needn't be the product of the other two. These medians follow whichever modes still carry the heat, so more scattering can raise them.", "The carriers' speed along a direction is only its part that way, and the figures that name no direction are of the mean.", "Branches are counted from the lowest at each wavevector.", "The phonons' mesh has 225 wavevectors, and a listed mode's share of the heat is that of all its equivalent wavevectors together. The modes nearest Γ also stand for the longer waves that the mesh misses, so their shares, and those of the lowest frequencies, depend on the mesh.", "Tunnelling between branches is in the conductivity, and is left out of the shares of the heat and of the medians.", "The heat capacity and the diffusivity too are the vibrations' alone.", "Wavevectors q are in the reciprocal axes of the conventional cell.", "The values leave out spin–orbit coupling.", "The remaining notes are on the crystal's structure and ground state.", "In a wide-gap oxide of Ti, V, Nb, Ta, Mo or W, the gap in r²SCAN is typically 0 to 15% below the measured edge of absorption, by our tests.", "r²SCAN can choose the wrong magnetic order, or give one to a crystal that really has none."], "caution": "Some of these results are doubtful; see the notes after them.", "values": {"conductivity_W_per_m_K": 1.3, "conductivity_by_axis_W_per_m_K": {"a": 0.96, "b": 0.96, "c": 2.1}, "isotopically_pure_conductivity_W_per_m_K": 1.3, "conductivity_in_100_nm_grains_W_per_m_K": 1.2, "conductivity_by_axis_within_one_100_nm_grain_W_per_m_K": {"a": 0.88, "b": 0.88, "c": 1.9}, "frequency_below_which_heat_is_carried_in_100_nm_grains_cm-1": {"50%": 51, "90%": 455}, "percent_of_heat_by_the_lowest_three_branches_in_100_nm_grains": 60, "lattice_thermal_diffusivity_mm2_per_s": 0.5, "isochoric_heat_capacity_MJ_per_m3_K": 2.66, "heat_carriers": {"median_free_path_nm": 8.3, "median_speed_km_per_s": 2.5, "median_lifetime_ps": 3.3, "percent_of_heat_capacity_that_carries_half_the_heat": 0.75}, "heat_carriers_along_the_best_direction": {"median_speed_km_per_s": 2.1, "median_lifetime_ps": 1.5, "percent_of_heat_capacity_that_carries_half_the_heat": 1.4}, "heat_carriers_along_the_worst_direction": {"median_speed_km_per_s": 1.7, "median_lifetime_ps": 4.3, "percent_of_heat_capacity_that_carries_half_the_heat": 0.22}, "frequency_below_which_heat_is_carried_cm-1": {"50%": 51, "90%": 419}, "percent_of_heat_by_frequency_cm-1": {"0 to 100": 70, "100 to 200": 8, "200 to 300": 6, "300 to 400": 5, "400 to 500": 3, "500 to 600": 5, "over 600": 3}, "percent_of_heat_by_branch": {"1": 20, "2": 25, "3": 21, "4": 1, "5": 1, "6": 1, "7 to 78": 32}, "modes_that_carry_the_most_heat": [{"branch": 2, "at": "q = (1/5, 0, 1/9)", "equivalent_wavevectors": 12, "frequency_cm-1": 34, "speed_km_per_s": 2.8, "lifetime_ps": 8.8, "percent_of_heat": 7.3}, {"branch": 3, "at": "q = (1/5, 0, 0)", "equivalent_wavevectors": 6, "frequency_cm-1": 40, "speed_km_per_s": 4.4, "lifetime_ps": 5.7, "percent_of_heat": 6.9}, {"branch": 3, "at": "q = (1/5, 0, 1/9)", "equivalent_wavevectors": 12, "frequency_cm-1": 51, "speed_km_per_s": 4.1, "lifetime_ps": 3.4, "percent_of_heat": 6.0}, {"branch": 3, "at": "q = (0, 0, 1/9)", "equivalent_wavevectors": 2, "frequency_cm-1": 39, "speed_km_per_s": 5.3, "lifetime_ps": 11, "percent_of_heat": 5.9}, {"branch": 1, "at": "q = (1/5, 0, 1/9)", "equivalent_wavevectors": 12, "frequency_cm-1": 28, "speed_km_per_s": 2.5, "lifetime_ps": 6.7, "percent_of_heat": 4.3}, {"branch": 2, "at": "q = (1/5, 0, 0)", "equivalent_wavevectors": 6, "frequency_cm-1": 22, "speed_km_per_s": 2.5, "lifetime_ps": 9.8, "percent_of_heat": 3.9}, {"branch": 1, "at": "q = (1/5, 0, 0)", "equivalent_wavevectors": 6, "frequency_cm-1": 22, "speed_km_per_s": 2.4, "lifetime_ps": 8.6, "percent_of_heat": 3.2}, {"branch": 2, "at": "q = (1/5, 1/5, 1/9)", "equivalent_wavevectors": 12, "frequency_cm-1": 46, "speed_km_per_s": 2.6, "lifetime_ps": 3.8, "percent_of_heat": 2.2}], "heat_capacity_weighted_anharmonic_linewidth_percent_of_frequency": 6.5, "cubic_forces_at_classical_thermal_displacements_percent_of_harmonic": 19, "four_phonon_percent_of_heat_carrying_phonons_scattering": 12, "tunnelling_percent_of_conductivity": 35}, "structure": {"cell": {"a": 9.151, "c": 5.276}, "sites": [["Gd", "6h", 0.4058, 0.0892, 0.25], ["W", "2c", "1/3", "2/3", 0.25], ["O", "12i", 0.1585, 0.5239, 0.0161], ["Cl", "6h", 0.0487, 0.8072, 0.25]], "relaxed_in": "r²SCAN", "starting_structure": "a calculated one from the Materials Project"}, "ground_state": {"method": "r²SCAN", "program": "dft", "energy_above_hull_meV_per_atom": 0, "magnetic_order": "ferromagnetic", "kind_of_order_is_decided_in_this_method": false}, "notes_on_the_results": {"notes": ["The conductivity would be 9% higher without four-phonon scattering, and unchanged in the relaxation-time approximation.", "Our own correction for the longest sound waves, which phono3py's mesh samples poorly, gives 10% of the conductivity.", "The grains' walls are taken to scatter every phonon. The conductivity in grains includes 0.47 W/(m K) of tunnelling, which was calculated again with the walls' scattering added to the modes' widths. The values by axis within one grain include tunnelling.", "Tunnelling isn't calculated again for the mean values without four-phonon scattering and with one isotope of each element, but is held at 0.47 W/(m K).", "By the fitted force constants, the lowest optical mode at Γ is 73 cm⁻¹, moving the atoms mostly along c, with 60% of its kinetic energy on Gd and 36% on W; and the lowest mode of the waves that double the cell, at M, is 44 cm⁻¹, moving the atoms mostly along c, with 60% of its kinetic energy on Gd, 24% on W and 12% on O. A mode can be low because its atoms are heavy, so these shares needn't show which atom is held most loosely.", "At 600 K its phonons are strongly damped. Heat then also shifts their frequencies, which is left out, and can change the value by a third or more.", "A separate calculation of its harmonic spectrum, by frozen waves, found no imaginary mode at its own wavevectors.", "The remaining notes are on the crystal's structure and ground state.", "The magnetic order is undecided, since the lowest states are too close to rank with confidence."]}, "run_times": {"this_property": ["Drawing of randomly displaced supercells: 2 s on 4 vCPUs (AMD EPYC).", "r²SCAN single point, 58 runs (spin-polarised): from 29 s (78 atoms, 4 k-points) to 2.8 min (130 atoms, 4 k-points) on 16 vCPUs (Intel Xeon), summing to 77 min.", "PBEsol+U single point (26 atoms, 45 k-points, spin-polarised): 24 s on 4 vCPUs (Intel Xeon).", "PBEsol+U single point (26 atoms, 112 k-points, spin-polarised): 17 s on 16 vCPUs (Intel Xeon).", "PBEsol+U relaxation (26 atoms, 45 k-points, spin-polarised, 6 steps): 33 s on 16 vCPUs (Intel Xeon).", "PBEsol+U single point with band energies, 2 runs (26 atoms, 112 k-points, spin-polarised): 15 s (bands at 23 k-points) and 37 s (bands at 55 k-points) on 16 vCPUs.", "PBEsol+U DFPT permittivity and Born charges with their ground state (26 atoms, 45 k-points, further k-points of its own for the field's response, spin-polarised): 1.8 min on 16 vCPUs (Intel Xeon).", "phono3py and FourPhonon, phonon Boltzmann transport with three-phonon scattering and randomly sampled four-phonon processes, after a fit of force constants to given forces (26 atoms, 225 three-phonon q-points): 3.5 min on 16 vCPUs (Intel Xeon).", "Together these used 22 vCPU-hours."]}}